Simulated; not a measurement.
{"formula": "Hf5MnRu4", "space_group": "P4/mmm", "property": "Bader charges", "method": {"name": "r²SCAN, with Bader's analysis of the density", "program": "our DFT code", "known_error": "In our tests on over 100 crystals, our DFT code's and VASP's mean charges of an element differed by 0.01 e in the median, and by about 0.3 e at most, in perchlorates, where our DFT code's match a calculation with all the electrons."}, "notes": ["Sites are numbered by element in the order of the structure's list, and are given only where an element's atoms differ by 0.05 e or more.", "A Bader charge is not an oxidation state: in a salt it's usually smaller, and in an alloy it also counts how the atoms share the space.", "Our own script averages the atoms' charges, and gives any maximum of the density on a bond between two like atoms of a non-metal or metalloid to those atoms.", "Electrons between the atoms, as in an electride, count as an atom's unless the density has a maximum there.", "The values leave out spin–orbit coupling."], "caution": "The crystal's structure or ground state is in some doubt; see the notes after the results.", "structure": {"cell": {"a": 3.211, "c": 16.088}, "sites": [["Hf", "1a", 0, 0, 0], ["Hf", "2g", 0, 0, 0.2026], ["Hf", "2g", 0, 0, 0.4048], ["Mn", "1d", 0.5, 0.5, 0.5], ["Ru", "2h", 0.5, 0.5, 0.1003], ["Ru", "2h", 0.5, 0.5, 0.3004]], "relaxed_in": "r²SCAN", "starting_structure": "a calculated one from the Alexandria database"}, "values": {"mean_charges_e": {"Hf": 1.48, "Mn": -1.12, "Ru": -1.57}, "charges_of_unlike_sites_e": {"Hf1": 1.58, "Hf2": 1.57, "Hf3": 1.35}, "mean_basin_volumes_Å3": {"Hf": 13.1, "Mn": 17.0, "Ru": 20.8}}, "ground_state": {"method": "r²SCAN", "program": "our DFT code", "energy_above_hull_meV_per_atom": 28, "magnetic_order": "ferromagnetic", "kind_of_order_is_decided_in_this_method": false}, "notes_on_the_results": {"notes": ["The remaining notes are on the crystal's structure and ground state.", "The magnetic order is undecided, since the lowest states are too close to rank with confidence. DFT often gives a metal weak moments that the real one lacks, so this one's may not be real."]}, "run_times": {"this_property": ["Our DFT code, r²SCAN single point with Bader charges (10 atoms, 512 k-points, spin-polarised): 3.1 min on 4 vCPUs (AMD EPYC)."]}}